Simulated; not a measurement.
{"formula": "Y6Al2SiS14", "space_group": "P3", "property": "band gap under pressure", "method": {"name": "r²SCAN, from cells of slightly less and more volume with the shape and atoms relaxed, at 0 K", "program": "dft", "known_error": "In our tests of r²SCAN on nine mostly stiff crystals without moments, the gap's dE/d ln V was on average 1.0 eV from the measured one and its dE/dP 7 meV per GPa, though a soft crystal's error per GPa can be many times that."}, "notes": ["The remaining notes are on the crystal's structure and ground state.", "The gap in r²SCAN is typically 20 to 30% too narrow, by our tests."], "caution": "Some of these results are doubtful; see the notes after them.", "structure": {"cell": {"a": 9.699, "c": 5.924}, "sites": [["Y", "3d", 0.1132, 0.2986, 0], ["Y", "3d", 0.4729, 0.4383, 0.513], ["Al", "1a", 0, 0, 0.5845], ["Al", "1b", "1/3", "2/3", 0.6898], ["Si", "1c", "2/3", "1/3", 0.0895], ["S", "1a", 0, 0, 0.2114], ["S", "1c", "2/3", "1/3", 0.7319], ["S", "3d", 0.0981, 0.5684, 0.9243], ["S", "3d", 0.1862, 0.4243, 0.4586], ["S", "3d", 0.2417, 0.146, 0.7403], ["S", "3d", 0.4373, 0.1893, 0.2344]], "relaxed_in": "r²SCAN", "starting_structure": "a calculated one from the Materials Project"}, "values": {"gap_slope_with_pressure_meV_per_GPa": null, "gap_slope_with_log_volume_eV": null, "least_direct_gap_slope_with_log_volume_eV": null, "hydrostatic_bulk_modulus_GPa": 65.8}, "ground_state": {"method": "r²SCAN", "program": "dft", "energy_above_hull_meV_per_atom": 5, "band_gap_eV": 2.85, "magnetic_order": "none"}, "notes_on_the_results": {"notes": ["With 2% less and more volume (steps of 0.02 in ln V), and the shape and atoms relaxed, the pressure changes by +1.37 and −1.26 GPa, which is a bulk modulus of 65.8 GPa. Each 1% of volume changes a by 0.21% and c by 0.59%.", "The r²SCAN gap changes by −30 meV when squeezed and by −13 meV when stretched. Those make no single slope. The squeezed side alone gives a dE/d ln V of 1.50 eV and the stretched side −0.64, and neither counts as a result.", "The least direct gap changes by −30 meV when squeezed and by +17 meV when stretched. Those make no single slope. The squeezed side alone gives a dE/d ln V of 1.50 eV and the stretched side 0.86, and neither counts as a result."]}, "run_times": {"this_property": ["r²SCAN relaxation in a fixed cell, 7 runs (23 atoms, 112 k-points): from 26 s (4 steps) to 69 s (6 steps) on 16 vCPUs (AMD EPYC), summing to 5.0 min.", "r²SCAN single point with band energies, 3 runs (23 atoms, 24 k-points): from 13 s (bands at 29 k-points) to 18 s (bands at 30 k-points) on 16 vCPUs (AMD EPYC), summing to 47 s.", "Together these used 92 vCPU-minutes."]}}